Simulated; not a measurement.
{"formula": "RbSc5Te8", "space_group": "C2/m", "property": "dielectric response", "method": {"name": "r²SCAN perturbation theory for the field, and r²SCAN+rVV10 finite displacements for the vibrations, at 0 K", "program": "dft", "known_error": "In our tests against measurements, in r²SCAN, electronic permittivities over 5, in transition metals' compounds, were typically 16% too high (12 crystals), and static ones under 20 in those compounds were 13% off (10, mostly measured at room temperature)."}, "notes": ["In our tests on crystals that have gaps under 1.5 eV and no Pb or Bi, the electronic permittivity was up to 40% off.", "The indices and the reflectance, at normal incidence, hold well below the gap and above the vibrations, and the polarisability is by Clausius and Mossotti's relation. A single permittivity is a mean over directions, and the single index and the reflectance follow from the mean electronic permittivity. The principal indices are listed lowest first, and the birefringence is their spread.", "Tensors have x along a and y in the plane of a and b, and a Born tensor is that of the atom at its site's listed position, with a row for each direction of the field. An element's sites are numbered in the structure's order.", "The listed frequencies are harmonic, at Γ and transverse, with each degenerate set given once. Stability away from Γ wasn't calculated.", "The values leave out spin–orbit coupling.", "The remaining notes are on the crystal's structure and ground state.", "Without spin–orbit coupling, a narrow gap in r²SCAN+rVV10 of a compound of Sb, Te, Hg or Tl can be too wide as well as too narrow.", "With spin–orbit coupling a gap in r²SCAN+rVV10 is usually too narrow, so it needn't be nearer the real one than the gap without."], "caution": "Some of these results are doubtful; see the notes after them.", "structure": {"cell": {"a": 21.342, "b": 4.149, "c": 10.239, "beta": 104.3}, "sites": [["Rb", "2a", 0, 0, 0], ["Sc", "2d", 0, 0.5, 0.5], ["Sc", "4i", 0.1557, 0, 0.4766], ["Sc", "4i", 0.2052, 0, 0.845], ["Te", "4i", 0.0749, 0, 0.6659], ["Te", "4i", 0.2623, 0, 0.3415], ["Te", "4i", 0.3361, 0, 0.0015], ["Te", "4i", 0.4156, 0, 0.6865]], "relaxed_in": "r²SCAN+rVV10", "starting_structure": "a calculated one from the Materials Project"}, "values": {"static_permittivity": 19.2, "electronic_permittivity": 9.51, "ionic_permittivity": 9.69, "refractive_index": 3.08, "principal_refractive_indices": [2.901, 3.084, 3.257], "birefringence": 0.357, "reflectance_below_the_gap": 0.26, "electronic_polarisability_Å3_per_formula_unit": 77.5, "static_permittivity_tensor": [[19.6, 0, 0.8], [0, 21.9, 0], [0.8, 0, 16.1]], "electronic_permittivity_tensor": [[9.25, 0, 0.46], [0, 10.6, 0], [0.46, 0, 8.67]], "born_charges_e": [{"site": "Rb", "mean": 1.61, "tensor": [[1.79, 0, -0.06], [0, 1.08, 0], [0.01, 0, 1.97]]}, {"site": "Sc1", "mean": 3.6, "tensor": [[4.8, 0, 0.73], [0, 4.24, 0], [0.71, 0, 1.76]]}, {"site": "Sc2", "mean": 3.48, "tensor": [[3.87, 0, -0.1], [0, 4.49, 0], [-0.28, 0, 2.1]]}, {"site": "Sc3", "mean": 3.75, "tensor": [[2.39, 0, 0.75], [0, 4.37, 0], [1.05, 0, 4.5]]}, {"site": "Te1", "mean": -2.46, "tensor": [[-3.13, 0, -1.0], [0, -2.2, 0], [-0.91, 0, -2.05]]}, {"site": "Te2", "mean": -2.73, "tensor": [[-2.39, 0, 0.47], [0, -3.52, 0], [0.59, 0, -2.29]]}, {"site": "Te3", "mean": -2.26, "tensor": [[-1.58, 0, -0.41], [0, -2.77, 0], [-0.48, 0, -2.45]]}, {"site": "Te4", "mean": -2.39, "tensor": [[-2.45, 0, -0.05], [0, -3.03, 0], [-0.33, 0, -1.67]]}], "infrared_active_frequencies_cm-1": [33, 42, 47, 52, 52, 71, 79, 91, 96, 98, 116, 125, 166, 170, 172, 184, 190, 203, 230, 258, 271], "permittivity_that_each_adds": [1.51, 0.24, 0.06, 0.0, 0.62, 0.02, 0.13, 0.0, 0.18, 0.02, 0.01, 0.0, 0.48, 2.27, 1.51, 1.12, 0.56, 0.71, 0.17, 0.04, 0.02], "other_optical_frequencies_cm-1": [54, 58, 68, 72, 85, 92, 97, 99, 108, 113, 125, 138, 166, 172, 189, 210, 239, 260], "highest_polar_longitudinal_frequency_cm-1": 274}, "ground_state": {"method": "r²SCAN+rVV10", "program": "dft", "energy_above_hull_meV_per_atom": 0, "magnetic_order": "none"}, "notes_on_the_results": {"notes": ["The least direct gap is only 0.76 eV in r²SCAN+rVV10, whose gaps are usually too narrow, so the electronic permittivity and the figures that grow with it may be too large. In our tests r²SCAN's ε∞ was 7% above measurement in GaAs, but 29% in Cu₂O, whose band edge has d states.", "Of the 9.69 that the ions add to the mean permittivity, 2.27 comes from the vibration at 170 cm⁻¹ (kinetic energy 80% Sc and 20% Te), 1.51 from that at 172 cm⁻¹ (83% Sc and 17% Te) and 1.51 from that at 33 cm⁻¹ (90% Rb). The polar vibrations' mean frequency, weighted by what each adds and taken over inverse squares, is 68 cm⁻¹.", "The lowest optical vibration's kinetic energy is 90% Rb, and the highest one's 89% Sc and 11% Te.", "The structure's symmetry forbids piezoelectricity."]}, "run_times": {"this_property": ["r²SCAN+rVV10 finite-difference Γ-point phonons with their ground state (14 atoms, 108 k-points): 9.5 min on 16 vCPUs (Intel Xeon).", "r²SCAN DFPT permittivity and Born charges with their ground state (14 atoms, 108 k-points, 192-point k-mesh for the density and further k-points of its own for the field's response): 4.5 min on 16 vCPUs (Intel Xeon).", "Together these used 3.7 vCPU-hours."]}}